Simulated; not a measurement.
{"formula": "Ti6CuGa2", "space_group": "P-62m", "property": "orbital make-up of the electronic states", "method": {"name": "r²SCAN, with Löwdin's projections of the states", "program": "our DFT code", "known_error": "In our tests on 61 crystals, our DFT code and VASP agreed within 0.05 eV on a centre and 1 point on a share nine times in ten, but another choice of orbitals often changes a share by 10 to 60% of itself, and typically moves a centre by 0.1 eV, or by 0.3 for an early metal's d and 0.7 for a metal's p."}, "notes": ["Our DFT code projects the states on free atoms' orbitals, made orthogonal by Löwdin's method, and our own script averages over energy, so counts and shares are approximate.", "A shell's centre is the mean energy of the middle 80% of its filled states, over all its element's atoms, and its marks are the means around their 10% and 90% points. Its count includes its share of the bonds, so a formally empty shell has one too.", "Energies are from the Fermi level, and states are counted down to −12 eV, or −17 for Ti 3d, Ga 4s and Ga 4p. A shell may have gaps between its marks, so its centre is a mean and needn't be a level. Weight in a distant band can pull a mark far out, and the centre too.", "Densities of states are of both spins, and are converged to about 5%, except beside narrow peaks and in dips. Those at the Fermi level are averaged over about 0.1 eV, so beside a steep edge they take in its tail.", "The rest of the states lies in shells that aren't named, such as most elements' outer s, or in no orbital, as between the atoms. Most metals' empty p shells aren't projected on, so their neighbours' counts and shares take in part of that weight.", "The remaining notes are on the crystal's structure and ground state.", "r²SCAN can give a metal moments that are too large, or that the real one lacks, and can choose the wrong order."], "values": {"filled_shells": {"Ti 3d": {"electrons_per_atom": 2.9, "centre_eV": -1.21, "lower_mark_eV": -3.7, "upper_mark_eV": -0.3}, "Cu 3d": {"electrons_per_atom": 9.6, "centre_eV": -4.02, "lower_mark_eV": -4.3, "upper_mark_eV": -3.4}, "Ga 4s": {"electrons_per_atom": 1.2, "centre_eV": -6.56, "lower_mark_eV": -8.1, "upper_mark_eV": -3.3}, "Ga 4p": {"electrons_per_atom": 2.7, "centre_eV": -2.31, "lower_mark_eV": -5.0, "upper_mark_eV": -0.7}}, "states_at_the_fermi_level_per_eV_per_atom": 0.67, "mean_states_per_eV_per_atom_in_ranges_from_the_fermi_level": {"−1.5 to 0 eV": 1.14, "−0.3 to 0 eV": 0.93, "0 to 0.3 eV": 0.62, "0 to 1.5 eV": 1.04}, "shares_at_the_fermi_level_percent": {"Ti 3d": 81, "Ga 4p": 6, "Cu 3d": 2, "the rest": 12}, "states_at_the_fermi_level_per_eV_per_atom_of_its_element": {"Ti 3d": 0.81, "Cu 3d": 0.11, "Ga 4s": 0.007, "Ga 4p": 0.17}}, "structure": {"cell": {"a": 7.3, "c": 3.153}, "sites": [["Ti", "3f", 0.396, 0, 0], ["Ti", "3g", 0.7334, 0, 0.5], ["Cu", "1a", 0, 0, 0], ["Ga", "2d", "1/3", "2/3", 0.5]], "relaxed_in": "r²SCAN", "starting_structure": "a calculated one from the Alexandria database"}, "ground_state": {"method": "r²SCAN", "program": "our DFT code", "energy_above_hull_meV_per_atom": 51, "magnetic_order": "antiferromagnetic"}, "notes_on_the_results": {"notes": ["Within 1.5 eV of the Fermi level the density of states, per eV and atom and averaged over about 0.1 eV, is highest (1.77) at −0.60 eV. It stays above half of that from −1.53 to −0.18 eV, which reaches beyond those 1.5 eV. Within 1.5 eV of the Fermi level it is lowest (0.54) at +0.10 eV."]}, "run_times": {"this_property": ["Our DFT code, r²SCAN single point with density of states (18 atoms, 6×6×6 k-mesh, 11×11×11 k-mesh for the density of states, spin-polarised): 2.1 min on 16 vCPUs (Intel Xeon)."]}}